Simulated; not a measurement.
{"formula": "YCu2Zn", "space_group": "Pnma", "property": "relaxed structure and formation energy", "method": {"name": "r²SCAN", "program": "dft", "known_error": "On alloys and other crystals with few anions or none in our tests, it missed measured formation enthalpies by 0.05 eV per atom and volumes by 1.5% on average. Its competing phases and elements may have used any of our builds. Put on one zero, their energies agreed within 0.13 meV per atom in nine of ten, but about one magnetic run in fifty ended in another state."}, "notes": ["A learned potential took the relaxation's first steps, and DFT finished it. No distortion of lower symmetry was looked for, except any that an order of spins or orbitals brings, so the crystal may be unstable against one.", "The hull is built from a list of measured and predicted phases of these elements, in the same method. Most of those were relaxed by a learned potential and then loosely by DFT, which in a few left the potential's cell as it was.", "In our tests the cohesive energies of 22 transition metals missed by 0.4 eV per atom on average, and a compound carries its elements' errors in proportion.", "The states at the Fermi level are averaged over about 0.1 eV.", "A label such as Cu1 counts that element's sites, in the structure's order.", "The formation energy is relative to hcp Y (ferromagnetic in r²SCAN, unlike the real metal; the moments lower that metal by about 40 meV per Y atom), fcc Cu and hcp Zn."], "values": {"formation_energy_eV_per_atom": -0.275, "energy_above_hull_meV_per_atom": 22, "cohesive_energy_eV_per_atom": 3.62, "band_gap_eV": 0.0, "states_at_fermi_level_per_eV_per_atom": 0.47, "unenhanced_sommerfeld_coefficient_mJ_per_K2_per_mol_of_atoms": 1.11, "density_g_per_cm3": 7.05, "volume_Å3_per_atom": 16.57, "magnetic_order": "none", "dimensions_of_bonding": 3, "is_polar": false, "nearest_neighbours_Å": {"Cu–Cu": 2.49, "Cu–Zn": 2.51, "Y–Cu": 2.72}, "neighbours": {"Y": "8 Cu at 2.72 to 3.12 Å, 5 Zn (1 at 3.09, 2 at 3.10 and 2 at 3.14 Å) and 2 Y at 3.70 Å [1 more Cu at 3.52 Å]", "Cu1": "3 Cu (2 at 2.49 and 1 at 2.54 Å), 2 Zn at 2.62 and 2.76 Å and 5 Y (2 at 2.96, 1 at 2.99 and 2 at 3.12 Å)", "Cu2": "3 Cu (2 at 2.49 and 1 at 2.54 Å), 3 Zn (1 at 2.51 and 2 at 2.60 Å) and 3 Y (1 at 2.72 and 2 at 2.84 Å)", "Zn": "5 Cu at 2.51 to 2.76 Å, 2 Zn at 2.91 Å and 5 Y (1 at 3.09, 2 at 3.10 and 2 at 3.14 Å) [distorted cuboctahedron]"}, "lowest_mixture_of_other_formulas": [{"formula": "YCu5", "space_group": "P6/mmm", "share_of_atoms": 0.5, "formation_energy_eV_per_atom": -0.194, "structure_is_from": "the Materials Project"}, {"formula": "YZn2", "space_group": "Imma", "share_of_atoms": 0.375, "formation_energy_eV_per_atom": -0.453, "structure_is_by_analogy": true}, {"formula": "YCu2", "space_group": "Imma", "share_of_atoms": 0.125, "formation_energy_eV_per_atom": -0.244, "structure_is_from": "the Materials Project"}], "energy_above_that_mixture_meV_per_atom": 22}, "structure": {"cell": {"a": 6.939, "b": 4.08, "c": 9.364}, "sites": [["Y", "4c", 0.2253, 0.25, 0.182], ["Cu", "4c", 0.0704, 0.25, 0.8835], ["Cu", "4c", 0.2617, 0.25, 0.4713], ["Zn", "4c", 0.4472, 0.25, 0.8963]], "relaxed_in": "r²SCAN", "before_relaxation": {"source": "a calculated one from the Alexandria database", "space_group": "Pnma", "cell": {"a": 6.962, "b": 4.152, "c": 9.461}, "sites": [["Y", "4c", 0.2232, 0.25, 0.1796], ["Cu", "4c", 0.0732, 0.25, 0.8773], ["Cu", "4c", 0.2649, 0.25, 0.4706], ["Zn", "4c", 0.4483, 0.25, 0.8938]]}}, "notes_on_the_results": {"notes": ["Learned potentials relaxed some other structures of this formula and put them higher, and DFT didn't calculate them. The nearest is in space group Fm-3m, and is estimated to lie about 85 meV per atom higher.", "The relaxed crystal is itself among the listed phases, one from Alexandria.", "No lower state came from starting with parallel or opposed spins."]}, "run_times": {"relaxation_and_ground_state": ["The learned potential PET-MAD, first guess at the structure, which DFT may not use (16 atoms): 15 s on 4 vCPUs (AMD EPYC).", "r²SCAN single point, 10 runs (16 atoms): from 12 s (36 k-points, spin-polarised) to 85 s (120 k-points, spin-polarised, light settings) on 4 vCPUs, summing to 6.0 min.", "r²SCAN single point, 2 runs (spin-polarised, light settings): 16 s (16 atoms, 120 k-points) and 56 s (32 atoms, 80 k-points) on 16 vCPUs (Intel Xeon).", "r²SCAN single point (32 atoms, 72 k-points, spin-polarised, light settings): 4 s on one H100 GPU.", "r²SCAN relaxation, 2 runs (16 atoms): 46 s (144 k-points, 7 steps) and 60 s (360 k-points, 4 steps) on 4 vCPUs (Intel Xeon 6975P-C).", "r²SCAN single point with band energies (16 atoms, 168 k-points, bands at 174 k-points): 2.1 min on 4 vCPUs (Intel Xeon Platinum 8124M).", "Together these used 60 vCPU-minutes and 4 s of an H100."]}}